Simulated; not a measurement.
{"formula": "NaGdCu6O8", "space_group": "Pm-3", "property": "relaxed structure and formation energy", "method": {"name": "r²SCAN", "program": "dft", "known_error": "On oxides and halides in our tests, it missed measured formation enthalpies by 0.07 eV per atom and volumes by 1% on average. Its competing phases and elements may have used any of our builds. Put on one zero, their energies agreed within 0.13 meV per atom in nine of ten, but about one magnetic run in fifty ended in another state."}, "notes": ["A learned potential took the relaxation's first steps, and DFT finished it. No distortion of lower symmetry was looked for, except any that an order of spins or orbitals brings, so the crystal may be unstable against one.", "The hull is built from a list of measured and predicted phases of these elements, in the same method. Most of those were relaxed by a learned potential and then loosely by DFT, which in a few left the potential's cell as it was.", "In our tests the cohesive energies of 22 transition metals missed by 0.4 eV per atom on average, and a compound carries its elements' errors in proportion.", "The formation energy is relative to bcc Na, ferromagnetic hcp Gd, fcc Cu and O₂ molecules.", "Our list of phases has no other structure of this formula, so none was compared.", "r²SCAN binds monovalent Cu in oxides too weakly against divalent Cu and the metal, by about 0.1 eV for each Cu atom in our test against measurement. So it makes Cu₂O unstable against CuO and Cu, though the real one is stable.", "Its gap is called direct or indirect in the zone of the magnetic cell, which is twice as large as the crystal's primitive cell and folds its bands.", "r²SCAN can choose the wrong magnetic order, or give one to a crystal that really has none."], "caution": "Some of these results are doubtful; see the notes after them.", "values": {"formation_energy_eV_per_atom": -1.304, "energy_above_hull_meV_per_atom": 17, "cohesive_energy_eV_per_atom": 4.5, "band_gap_eV": 0.12, "gap_is_direct": false, "least_direct_gap_eV": 0.34, "density_g_per_cm3": 6.72, "volume_Å3_per_atom": 10.65, "magnetic_order": "antiferromagnetic", "kind_of_order_is_decided_in_this_method": true, "net_moment_μB_per_formula_unit": 0.0, "dimensions_of_bonding": 3, "is_polar": false, "nearest_neighbours_Å": {"Cu–O": 1.96, "Gd–O": 2.37, "Na–O": 2.43}, "neighbours": {"Na": "8 O at 2.43 Å [NaO₈ cube]", "Gd": "8 O at 2.37 Å [GdO₈ cube]", "Cu": "4 O at 1.96 Å and 2 Cu at 2.69 and 2.86 Å [CuO₄ square]", "O": "3 Cu at 1.96 Å, 1 Gd at 2.37 Å and 1 Na at 2.43 Å"}, "shortest_distances_of_other_pairs_Å": {"Na–Cu": 3.08, "Gd–Cu": 3.12}, "lowest_mixture_of_other_formulas": [{"formula": "GdCu2O4", "space_group": "C2/c", "share_of_atoms": 0.438, "formation_energy_eV_per_atom": -1.864, "structure_is_from": "the Materials Project"}, {"formula": "NaCu2O2", "space_group": "Pnma", "share_of_atoms": 0.312, "formation_energy_eV_per_atom": -1.0, "structure_is_from": "the Materials Project"}, {"formula": "CuO", "space_group": "C2/c", "share_of_atoms": 0.25, "formation_energy_eV_per_atom": -0.771, "structure_is_from": "the Materials Project"}], "energy_above_that_mixture_meV_per_atom": 17}, "structure": {"cell": {"a": 5.543}, "sites": [["Na", "1a", 0, 0, 0], ["Gd", "1b", 0.5, 0.5, 0.5], ["Cu", "6f", 0.2423, 0, 0.5], ["O", "8i", 0.2527, 0.2527, 0.2527]], "relaxed_in": "r²SCAN", "before_relaxation": {"source": "a calculated one, made by putting other elements into a structure from the Materials Project or the Crystallography Open Database and relaxing it with the learned potential PET-OMat", "space_group": "Pm-3", "cell": {"a": 5.593}, "sites": [["Na", "1a", 0, 0, 0], ["Gd", "1b", 0.5, 0.5, 0.5], ["Cu", "6f", 0.2432, 0, 0.5], ["O", "8i", 0.253, 0.253, 0.253]]}}, "notes_on_the_results": {"notes": ["Through its 8 O, Na shares edges with 12 Cu, and corners with 8 Gd. Through its 8 O, Gd shares edges with 12 Cu, and corners with 8 Na. Through its 4 O, Cu shares edges with 2 Na and 2 Gd, and corners with 8 Cu (Cu–O–Cu 120°).", "In its magnetic order, a distortion shifts atoms by up to 0.02 Å, which is averaged out in the structure that is given. Before that averaging, 5/6 of Cu has 4 O (2 at 1.96 and 2 at 1.97 Å) and 1/6 has 4 O (2 at 1.94 and 2 at 1.98 Å).", "Without a U, the gap in r²SCAN of a compound with moments on an open d shell can be several times too narrow."]}, "run_times": {"relaxation_and_ground_state": ["r²SCAN single point, 10 runs (16 atoms, spin-polarised): from 18 s to 1.9 min (both of those: 108 k-points, light settings) on 4 vCPUs (Intel Xeon), summing to 6.3 min.", "r²SCAN single point, 13 runs (spin-polarised): from 11 s (32 atoms, 4×4×4 k-mesh, light settings) to 2.6 min (32 atoms, 250 k-points) on 16 vCPUs (Intel Xeon), summing to 9.3 min.", "r²SCAN relaxation, 4 runs (spin-polarised): from 13 s (16 atoms, 250 k-points, 5 steps) to 4.3 min (32 atoms, 135 k-points, 5 steps) on 16 vCPUs (Intel Xeon), summing to 7.7 min.", "r²SCAN single point with band energies, 3 runs (32 atoms, 135 k-points, spin-polarised): from 90 s (bands at 17 k-points) to 1.9 min (bands at 43 k-points) on 16 vCPUs (Intel Xeon), summing to 5.2 min.", "Together these used 6.3 vCPU-hours."]}}